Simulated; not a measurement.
{"formula": "La2Ir2Sn", "space_group": "Immm", "property": "electric field gradients and quadrupole couplings", "method": {"name": "r²SCAN", "program": "dft", "known_error": "These runs use's own PAW data, which differ from the ground state's."}, "notes": ["The gradients are for atoms at rest. Vzz is the tensor's principal value of largest size. A coupling is the size of eQVzz/h, for the isotope's tabulated quadrupole moment Q (Stone, IAEA, INDC(NDS)-0833, 2021).", "Spin–orbit coupling is left out, which can move the gradients at and beside Ir and Sn. In our tests it moved some heavy elements' by next to nothing, and Bi's in Bi₂Se₃ by over half."], "caution": "Some of these results are doubtful; see the notes after them.", "values": {"sites": {"La": {"Vzz_1e21_V_per_m2": -12.4, "asymmetry": 0.91, "isotope": "139La", "quadrupole_coupling_size_MHz": 61.6, "highest_NQR_line_MHz": 12.0}, "Ir": {"Vzz_1e21_V_per_m2": 25.3, "asymmetry": 0.72, "Vzz_axis": "along c", "isotope": "191Ir", "quadrupole_coupling_size_MHz": 500, "highest_NQR_line_MHz": 270}, "Sn": {"Vzz_1e21_V_per_m2": 5.98, "asymmetry": 0.22}}}, "structure": {"cell": {"a": 4.47, "b": 5.961, "c": 8.933}, "sites": [["La", "4i", 0, 0, 0.2925], ["Ir", "4g", 0, 0.2835, 0], ["Sn", "2b", 0, 0.5, 0.5]], "relaxed_in": "r²SCAN", "starting_structure": "a guess, made by putting other elements into a known structure and scaling its cell"}, "ground_state": {"method": "r²SCAN", "program": "dft", "energy_above_hull_meV_per_atom": 58, "magnetic_order": "none"}, "notes_on_the_results": {"notes": ["By Löwdin's projections in the DFT code, Ir's d orbitals hold 8.11 electrons, and dxy + dx²−y² − (dxz + dyz)/2 − dz² is −0.16, with z along the axis of Vzz. These counts move charge from anions to cations, so they compare only between sites with like neighbours, and to about 0.03 electron. A positive imbalance makes Vzz more positive, but uneven p orbitals, which aren't counted, often outweigh it.", "The gradient at Ir is less sure than the known error says.", "At La and Sn, a coarser mesh of k-points may change the gradient by up to a quarter, or by 0.04 × 10²¹ V/m² where it is small.", "Where the asymmetry is near 1, Vzz's sign and axis say little.", "The remaining notes are on the crystal's structure and ground state.", "The crystal lies 58 meV per atom above another structure of this formula, one from OQMD in space group C2/c."]}, "run_times": {"this_property": ["r²SCAN single point with electric field gradients (5 atoms, 3,456 k-points): 2.4 min on 4 vCPUs (Intel Xeon).", "r²SCAN single point with electric field gradients on a coarser k-mesh as a check (5 atoms, 1,600 k-points): 24 s on 4 vCPUs (Intel Xeon).", "r²SCAN single point (5 atoms, 756 k-points): 19 s on 4 vCPUs (Intel Xeon).", "Together these used 12 vCPU-minutes."]}}